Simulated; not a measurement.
{"film": "Mo", "face": "Mo(110)", "precursor": "MoCp(CO)2(NO)", "co_reactants": ["HCOOH"], "abbreviations": {"CpH": "cyclopentadiene, C5H6", "Cp": "cyclopentadienyl, C5H5"}, "about": "A calculated cycle of thermal atomic layer deposition (ALD), in growth on one face of the film itself, so it says nothing of nucleation on another material. Its values are calculated, and use a measurement only where they say so. The precursor and the process may never have been tried, and volatility wasn't calculated. * marks an adsorbed species, (g) a gas and (s) a solid. Formulas show which atoms are joined, and no multiple bonds.", "caveat": "In rev-vdW-DF2's tests of this slab with Cl, CO and an adatom, a finer k-mesh than the energies' moved an energy of adsorption by up to 0.03 eV (1.5%), a wider cell (where the site was the same) by 0.02 eV (0.8%), and more held layers by 0.02 eV (0.9%), where the percentages are of those energies' mean size. ", "series": ["Thermal ALD on Mo(110) with HCOOH, in which the metal's precursor changes", "Thermal ALD on Mo(110) from MoCp(CO)2(NO), in which the co-reactant changes", "Thermal ALD from MoCp(CO)2(NO) and HCOOH, in which the film or its face changes"], "conditions": "MoCp(CO)2(NO) at 10 Pa for 2 s, then HCOOH at 100 Pa for 10 s, each followed by 5 s in vacuum.", "method": {"slab": "The slab was cut from the crystal at rev-vdW-DF2's lattice (a = 3.149 Å), and is 6.7 Å thick, with its lowest 50% of atoms held.", "dft": "Plane-wave PAW DFT in our DFT code. Each adsorbed fragment and each step was calculated alone on a slab about 11 to 14 Å wide. Learned potentials proposed poses and paths, and rev-vdW-DF2 gave the structures and the adsorbates' harmonic vibrations. r²SCAN+rVV10, optB88-vdW and RPBE are single points on those. optB88-vdW is close kin to rev-vdW-DF2, so their agreement shows little. RPBE has no dispersion, and can leave a molecule unbound on those structures, which acts as a false barrier to its landing, so its kinetics means little for bulky precursors.", "network": "The steps were listed by rule: the loss of each ligand, the scissions of small fragments, chosen transfers of H and of ligands, and the ways to volatile products. A step outside that list may be faster. A metal complex or silane that any of our cycles doses is taken only in the pose in which it lands, even where a step makes it on the face. Some have a form that is lower by 0.2 to about 2 eV, so such a step can be far too slow. A larger ligand breaks down only by the one or two routes that a rough search with the learned potential PET-MAD found easiest, and takes H in one order. That choice matters: for one Ru precursor, adding other cycles' carbon fragments cut the growth 7 to 600 times, and the precursor's own deposition thousands of times.", "rates": "Harmonic transition-state theory, on the adsorbates' own modes less a saddle's lowest, with those under 50 cm⁻¹ raised to that, and ideal gases with their full entropy. There's no tunnelling, and equivalent paths count once. Diffusion and a molecule's landing in its adsorbed state are assumed to have no barrier. An atom joins or leaves a solid, with no barrier, as a bare adatom. On a flat face a lone one usually lies well above the solid, so the last ligand may leave more easily at a real step or island. A metal atom can also do so with one of the face's O, as at a kink, and in a further run with one halogen. Either can give etching, which may or may not be real. Where DFT's layers of a compound film's own elements, or of Al or Zn, gather into islands, atoms also pass straight between those and the solids, which can speed etching as well as growth, though a step's values are a lone adatom's. Other atoms first have to leave theirs.", "simulation": "Our own mean-field rate equations, with 15 sites a nm² and nothing fitted to measurements, ran from the clean face for up to 100 cycles. Residues can go on building up for thousands, so even a growth that isn't marked as still changing may later fall, or stop. By-products never return, one with a metal, Si or B but no C or H leaves no faster than its vapour pressure in that functional allows (where it isn't also a reactant, and the calculated solids and 100 Pa of O2 can make it up; RPBE's is often many powers of ten above the others', and can give false etching), and the face keeps its structure. In a cycle, residues stay on top and block the face, and a solid that their chemical potentials favour is only noted. The precursor was also run by itself, on the steps that all its cycles on this face share, and once more with its metal's carbides, nitrides, oxides and phosphides free to grow and one atomic layer of the film within reach. Any carbon of its own can also become graphite, with no barrier, in a third such run, and in no other. In those three its own O, and its N except on a nitride, are crowded as its other fragments are. No other solid has a surface of its own, so the model can miss the growth of an oxide that ends a real window. The cycles ended sooner only where they repeated exactly, or were very slow to integrate. Any others are marked as still changing if their deposit varied by over 5% plus 0.005 atoms a nm² in the last 30, unless they swing. A swing's mean can depend on the time steps. Bare foreign adatoms that are under 1e-20 a site name no solid, unless the face also holds islands of them, or bare carbon chains.", "crowding": "A fragment's binding weakens as in DFT's layers of it, or of one with the same two or more atoms other than H, and steeply beyond the densest, which a small cell can make too sharp for a large ligand. Any other, and NH3, is raised by the layer's spreading pressure times its van der Waals footprint, and if it's volatile by at most its binding. Any attraction in DFT's layers is left out, unless single atoms gather into islands. A gas with a calculated vapour pressure counts as volatile above 1e-4 Pa, a sharp switch that can itself start or stop the growth. Only this cycle's own layers lend their curves, so another cycle on this face may crowd the same fragment differently. A molecule that may lie on top of the layer takes almost no room, so one that evaporates slowly can pile up past a layer. A metal complex's saddle is raised as its reactants are, and any other by the mean of its two sides. There are no hydrogen bonds between unlike species, so NH3 and H2O are hindered too much. In 5678 of our rev-vdW-DF2 calculations of a fragment or a saddle in a layer of another, made after this rule was chosen, the mean rise was 0.52 eV, and 0.80 eV by this rule, whose mean error was 0.50 eV (77% of the rises' mean size). 40% of those layers were of O, CO, Cl or F, and 75% on pure metals. A full layer can jam, since a step's products need their whole size in it, which can give a false lack of growth. Growth can be very sensitive to those sizes: making one residue 7% smaller cut one cycle's a hundredfold, and giving fragments that differ only in H their own sizes, in place of one, moved some onsets by over 200 K, in several functionals alike. The model also assumes that H crowds only H, that bare metal atoms crowd only each other, that a co-reactant's own O, N, halogen, Si, B, Al or Zn species crowd only each other (but for O beside a halide or oxide precursor), and that all the rest crowd each other. In DFT's layers those groups do crowd each other. The assumption stands in for a real layer's defects and for reactions on top of it, so the groups' amounts can add up to more than a real face holds. One further run has a single group. Where a layer was calculated in two cells, and its lone fragment binds more strongly in the wider one than in the narrower, that gain is left out, as is any smaller repulsion."}, "checks_against_measurements": ["This model missed our pass mark against published processes (70% of each outcome right, and temperatures within 50 K, better than guessing their median and 75% in order). So did an earlier version, whose cases guided its changes. It ran at its own doses, on flat faces, and is fitted to no case, but wasn't built blind to any. Growth counted, self-limited or not, at any temperature that the paper tried, unless one foreign solid stayed favoured. The figures are rev-vdW-DF2's. Its new cases are too few for a pass. Of 6 processes that grew the metal, it grew it in 3, but all of those are just old cases with one more dose. In 6 that grew an oxide or a nitride, it grew no metal, but nothing else either. For 7 precursors, its temperatures of decomposition were a mean 219 K from the published ones (42% of the absolute temperature; +162 K with its sign), or 120 K (23%; +40 K) if their carbon can become graphite, against 85 K for guessing their median. Many of the published ones are only upper bounds, and one is disputed. On the old cases, which are no test of the changes, it grew the metal in 19 of the 24 that did (RPBE in 4, and rev-vdW-DF2 in 2 if every adsorbate crowds every other), and wrongly in 3 of the 11 that didn't. It was off by 78 K (16%; +58 K) in 18 lowest reported temperatures of growth, against 47 K for guessing, and by 267 K (50%; +255 K) in 8 of decomposition, or 126 K (24%; +37 K) with graphite, against 86 K. Temperatures outside 50 to 650 °C count as those ends, and without graphite 9 of the 15 precursors didn't decompose below 650 °C. Most of the processes that grew the metal burn the ligands of Ru, Rh or Ir, and none confirms the model's growth from a chloride, or of a silicide or an aluminide.", "Against the tabulated enthalpies of 26 whole reactions of 12 precursors (halides, carbonyls and RuO₄), for each molecule of precursor, the mean absolute error was 1.57 eV (47% of the mean size) in rev-vdW-DF2, 1.59 (47%) in r²SCAN+rVV10, 1.94 (57%) in optB88-vdW and 1.76 (52%) in RPBE. Every one was too far uphill in every method, so the methods' spread doesn't show this error. VASP repeated three of them in all but RPBE, and was a further 0.05 to 0.36 eV uphill (2% to 13% of the error). In rev-vdW-DF2, 93 differences between them of over 0.3 eV (5.1 on average) were 15% off, and 95% had the right sign. So rev-vdW-DF2 missed our pass mark (0.5 eV and 15%). For 3 that burn two precursors' ligands, the mean absolute error was 5.53 eV (8.9% of the mean size) in rev-vdW-DF2, 4.46 (7.1%) in r²SCAN+rVV10, 5.67 (9.1%) in optB88-vdW and 4.88 (7.8%) in RPBE. So rev-vdW-DF2 missed our pass mark (the same).", "Against 15 barriers of small molecules on Ru, Rh, Ir and NiAl, derived from measurements (three are those of functionals that match molecular beams, one of them RPBE), the mean absolute error was 0.41 eV (46% of the mean size) in rev-vdW-DF2, 0.50 (55%) in r²SCAN+rVV10, 0.35 (39%) in optB88-vdW and 0.16 (18%) in RPBE. On average rev-vdW-DF2 put the 7 from the gas 0.56 eV (77%) too low, the 5 splittings on the surface 0.29 eV (31%) too low and the 3 recombinations 0.28 eV (22%) too high. In rev-vdW-DF2, 29 differences between them of over 0.2 eV (0.87 on average) were 58% off, and 86% had the right sign. So rev-vdW-DF2 missed our pass mark (0.2 eV and 25%, with differences under 50% off and 85% right in sign). RPBE met it. Trends between faces are barely tested. No measured case had a halogen, a precursor or a large ligand, or was on Mo or a silicide.", "Against 9 binding energies of H, O and small molecules on Ru, Rh and Ir, derived from measurements, the mean absolute error was 0.33 eV (29% of the mean size) in rev-vdW-DF2, 0.49 (43%) in r²SCAN+rVV10, 0.33 (29%) in optB88-vdW and 0.29 (25%) in RPBE. In rev-vdW-DF2, all of them were too strong. RPBE's error is mostly that of NH₃ and two alkanes, which it binds too weakly or not at all. In rev-vdW-DF2, 7 differences between them of over 0.2 eV (0.61 on average) were 25% off, and 100% had the right sign. So rev-vdW-DF2 missed our pass mark (0.2 eV and 25%, with differences under 50% off and 85% right in sign). Trends between faces are barely tested. No measured case had a halogen, a precursor or a large ligand, or was on Mo or a compound."], "this_network": {"fragments": 89, "steps": {"with a saddle": 129, "with no saddle on their lowest proposed path": 4, "with an estimated top": 7}, "layers": 19}, "how_steps_are_given": "Each functional's list is the reaction energy and the barrier (electronic, in eV), and log10 of the rate constant per second at 200, 300 and 400 °C. All are for the bare face, and count from reactants that lie apart, so crowding changes them. A rate is the constant times each reactant's coverage, and a landing's is for one site at its dose's pressure. The bonds and the prefactor are rev-vdW-DF2's, and the prefactor goes with the electronic barrier at 300 °C. The lists of fastest steps rank only scissions, chosen transfers and desorption, and not additions or most other reverse steps, which may be faster.", "cycle": {"simulation": "rev-vdW-DF2's at 500 °C", "outcome": "self-limited growth", "its last cycle's balance for each Mo atom, to two figures, without traces but with side reactions, which an endless supply of gas can make huge": "MoCp(CO)2(NO)(g) + 4.8e+06 HCOOH(g) → Mo(s) + 4.8e+06 CO2(g) + 0.28 HCN(g) + 13 CO(g) + 4.8e+06 H2(g) + 0.36 N2(g) + 2.4 H2O(g)", "route": "One closed route along that cycle's net flows, for one unit of Mo. Others run beside it, so its net reaction needn't be the balance.", "net": {"reaction": "MoCp(CO)2(NO)(g) + 4 HCOOH(g) → Mo(s) + 11 CO(g) + 13/2 H2(g) + 1/2 N2(g)", "electronic energy, and free energy at 200, 300 and 400 °C with each gas at 1 bar, in eV": {"rev-vdW-DF2": [11.47, 0.87, -0.94, -2.76], "r²SCAN+rVV10": [12.32, 1.73, -0.09, -1.91], "optB88-vdW": [10.68, 0.09, -1.73, -3.55], "RPBE": [9.67, -0.92, -2.74, -4.56]}, "agreement": "The functionals agree on the sign at 300 °C, where they differ by up to 2.65 eV, or 193% of its mean size.", "by_other_methods": {"about": "Enthalpy at 298 K, partly from measurement. The gases and the solid's free atoms are in each method, in Gaussians, with rev-vdW-DF2's vibrations. The atoms condense by their elements' measured enthalpies of sublimation (CRC Handbook, 2000), and a compound forms from its elements in rev-vdW-DF2. It has no spin–orbit coupling, whose lowering of a heavy atom would put deposition further downhill. No rate or simulation uses it. Against the tabulated enthalpies of 12 reductions of gaseous halides and oxides by H₂, the mean absolute error was 0.46 eV (20% of the mean size) in ωB97M-V, 0.55 (23%) in ωB97M(2) and 0.35 (15%) in CCSD(T). So ωB97M-V missed our pass mark (0.5 eV and 15%). On the 26 reactions by which the slabs' methods were checked, the mean absolute error was 0.72 eV (21% of the mean size) in ωB97M-V, 0.85 (25%) in ωB97M(2) and 0.32 (9.4%) in CCSD(T). On the 3 that burn ligands, the mean absolute error was 1.68 eV (2.7% of the mean size) in ωB97M-V, 1.68 (2.7%) in ωB97M(2) and 0.32 (2.1%) in CCSD(T) (on the 1 that gave a value). No scored case had Rh or Ir.", "enthalpy_at_25_°C_eV": {"CCSD(T)": 5.04, "ωB97M-V": 5.03, "ωB97M(2)": 5.82}}}, "doses": [{"dose": "MoCp(CO)2(NO)", "sum": "MoCp(CO)2(NO)(g) → Mo(s) + 3 CO(g) + 5/2 H2(g) + 1/2 N2(g) + 2 C2*", "steps": [{"step": "MoCp(CO)2(NO)(g) → MoCp(CO)2(NO)*", "rev-vdW-DF2": [-6.14, 0.0, 3.7, 3.7, 3.6], "r²SCAN+rVV10": [-6.77, 0.0, 3.7, 3.7, 3.6], "optB88-vdW": [-5.96, 0.0, 3.7, 3.7, 3.6], "RPBE": [-3.51, 0.0, 3.7, 3.7, 3.6]}, {"step": "MoCp(CO)2(NO)* → MoCpN(CO)2* + O*, with no saddle by assumption", "note": "Many starts of MoCp(CO)2(NO)* fell apart as they relaxed on the learned potential PET-MAD, so the simulation lets it split and rejoin with no saddle, beside any path that has one. DFT didn't test that.", "reaction_energy_eV": {"rev-vdW-DF2": -3.84, "r²SCAN+rVV10": -4.08, "optB88-vdW": -3.86, "RPBE": -3.71}}, {"step": "MoCpN(CO)2* → MoCpN(CO)* + CO*", "rev-vdW-DF2": [0.58, 1.05, 2.3, 4.2, 5.6], "r²SCAN+rVV10": [0.51, 1.08, 2.0, 4.0, 5.4], "optB88-vdW": [0.52, 1.01, 2.7, 4.6, 5.9], "RPBE": [0.33, 0.98, 3.0, 4.9, 6.1], "bonds_at_the_saddle": "Mo–C 2.70 Å", "log10_prefactor": 13.5}, {"step": "MoCpN(CO)* → MoCpN* + CO*", "rev-vdW-DF2": [0.7, 0.82, 4.5, 6.0, 7.1], "r²SCAN+rVV10": [0.72, 0.92, 3.4, 5.2, 6.4], "optB88-vdW": [0.74, 0.75, 5.2, 6.7, 7.7], "RPBE": [0.97, 0.97, 4.1, 5.8, 7.0], "bonds_at_the_saddle": "Mo–C 2.83 Å", "log10_prefactor": 13.2}, {"step": "MoCpN* → Mo(Cp)* + N*", "rev-vdW-DF2": [0.36, 0.99, 2.7, 4.6, 5.8], "r²SCAN+rVV10": [0.37, 1.02, 2.4, 4.3, 5.6], "optB88-vdW": [0.39, 0.96, 3.0, 4.8, 6.1], "RPBE": [0.41, 0.93, 3.3, 5.1, 6.3], "bonds_at_the_saddle": "Mo–N 3.02 Å", "log10_prefactor": 13.3}, {"step": "Mo(Cp)* → Mo* + (Cp)*", "rev-vdW-DF2": [-0.03, 0.15, 11.0, 11.3, 11.5], "r²SCAN+rVV10": [-0.05, 0.18, 10.7, 11.1, 11.3], "optB88-vdW": [-0.07, 0.11, 11.4, 11.7, 11.9], "RPBE": [-0.12, 0.11, 11.4, 11.6, 11.8], "bonds_at_the_saddle": "Mo–C 3.27 Å", "log10_prefactor": 12.6}, {"step": "(Cp)* → CHCHCHCHCH*", "rev-vdW-DF2": [-0.53, 0.63, 6.7, 7.8, 8.6], "r²SCAN+rVV10": [-0.61, 0.65, 6.6, 7.7, 8.5], "optB88-vdW": [-0.52, 0.66, 6.4, 7.6, 8.4], "RPBE": [-0.46, 0.69, 6.2, 7.4, 8.2], "bonds_at_the_saddle": "C–C 2.00 Å", "log10_prefactor": 13.4}, {"step": "CHCHCHCHCH* → CHCHCCHCH* + H*", "rev-vdW-DF2": [-0.44, 0.43, 10.5, 11.0, 11.4], "r²SCAN+rVV10": [-0.53, 0.4, 10.7, 11.2, 11.6], "optB88-vdW": [-0.42, 0.48, 9.9, 10.5, 11.0], "RPBE": [-0.38, 0.49, 9.8, 10.5, 10.9], "bonds_at_the_saddle": "C–H 1.54 Å", "log10_prefactor": 14.8}, {"step": "CHCHCCHCH* → CHCHC* + C2H2*", "rev-vdW-DF2": [-0.74, 0.59, 7.0, 8.1, 8.9], "r²SCAN+rVV10": [-0.89, 0.61, 6.8, 7.9, 8.7], "optB88-vdW": [-0.68, 0.65, 6.4, 7.6, 8.4], "RPBE": [-0.75, 0.61, 6.9, 8.0, 8.8], "bonds_at_the_saddle": "C–C 1.98 Å", "log10_prefactor": 13.3}, {"step": "CHCHC* → CHC* + CH*", "rev-vdW-DF2": [-0.91, 0.38, 9.2, 9.9, 10.3], "r²SCAN+rVV10": [-1.03, 0.37, 9.4, 10.0, 10.4], "optB88-vdW": [-0.91, 0.4, 9.0, 9.7, 10.2], "RPBE": [-0.94, 0.39, 9.2, 9.8, 10.3], "bonds_at_the_saddle": "C–C 1.86 Å", "log10_prefactor": 13.2}, {"step": "C2H2* → CHC* + H*", "rev-vdW-DF2": [-0.03, 1.07, 3.5, 5.3, 6.5], "r²SCAN+rVV10": [-0.08, 1.12, 3.0, 4.8, 6.1], "optB88-vdW": [-0.01, 1.1, 3.2, 5.0, 6.3], "RPBE": [0.01, 1.12, 3.0, 4.9, 6.2], "bonds_at_the_saddle": "C–H 1.69 Å", "log10_prefactor": 14.7}, {"step": "CHC* → C2* + H*", "times": "2", "rev-vdW-DF2": [-0.15, 1.0, 3.8, 5.5, 6.6], "r²SCAN+rVV10": [-0.21, 1.02, 3.6, 5.3, 6.5], "optB88-vdW": [-0.14, 1.05, 3.3, 5.1, 6.3], "RPBE": [-0.1, 1.05, 3.3, 5.0, 6.3], "bonds_at_the_saddle": "C–H 1.39 Å", "log10_prefactor": 14.3}, {"step": "CH* → C* + H*", "rev-vdW-DF2": [-0.01, 1.11, 2.3, 4.2, 5.5], "r²SCAN+rVV10": [-0.03, 1.18, 1.5, 3.5, 4.9], "optB88-vdW": [0.04, 1.17, 1.6, 3.6, 5.0], "RPBE": [0.16, 1.24, 0.9, 3.0, 4.5], "bonds_at_the_saddle": "C–H 1.53 Å", "log10_prefactor": 13.9}, {"step": "C* + O* → CO*", "rev-vdW-DF2": [1.73, 2.56, -13.8, -9.0, -5.7], "r²SCAN+rVV10": [1.88, 2.79, -16.1, -11.0, -7.4], "optB88-vdW": [1.71, 2.54, -13.5, -8.8, -5.5], "RPBE": [1.4, 2.42, -12.3, -7.8, -4.7], "bonds_at_the_saddle": "C–O 1.88 Å", "log10_prefactor": 13.5}, {"step": "CO* → CO(g)", "times": "3", "rev-vdW-DF2": [1.97, 1.97, -4.7, -1.1, 1.4], "r²SCAN+rVV10": [2.17, 2.17, -6.7, -2.8, -0.1], "optB88-vdW": [1.91, 1.91, -4.0, -0.5, 1.8], "RPBE": [1.45, 1.45, 0.9, 3.5, 5.3], "log10_prefactor": 16.2}, {"step": "2 N* → N2*", "times": "1/2", "rev-vdW-DF2": [1.97, 2.59, -13.7, -8.9, -5.6], "r²SCAN+rVV10": [2.1, 2.78, -15.8, -10.7, -7.0], "optB88-vdW": [2.07, 2.63, -14.1, -9.3, -5.8], "RPBE": [2.01, 2.6, -13.8, -9.0, -5.6], "bonds_at_the_saddle": "N–N 1.82 Å", "log10_prefactor": 13.8}, {"step": "N2* → N2(g)", "times": "1/2", "rev-vdW-DF2": [1.61, 1.61, -0.6, 2.4, 4.4], "r²SCAN+rVV10": [1.8, 1.8, -2.6, 0.7, 3.0], "optB88-vdW": [1.5, 1.5, 0.6, 3.3, 5.2], "RPBE": [0.78, 0.78, 8.3, 9.7, 10.6], "log10_prefactor": 16.5}, {"step": "2 H* → H2*, with no saddle by assumption", "times": "5/2", "note": "Many starts of H2* fell apart as they relaxed on the learned potential PET-MAD, so the simulation lets it split and rejoin with no saddle, beside any path that has one. DFT didn't test that.", "reaction_energy_eV": {"rev-vdW-DF2": 1.01, "r²SCAN+rVV10": 1.13, "optB88-vdW": 0.99, "RPBE": 0.95}}, {"step": "H2* → H2(g)", "times": "5/2", "rev-vdW-DF2": [0.4, 0.4, 10.5, 11.1, 11.6], "r²SCAN+rVV10": [0.49, 0.49, 9.5, 10.3, 10.9], "optB88-vdW": [0.35, 0.35, 11.0, 11.6, 11.9], "RPBE": [0.21, 0.21, 12.6, 12.8, 13.0], "log10_prefactor": 14.7}, {"step": "Mo* → Mo(s)", "reaction_energy_eV": {"rev-vdW-DF2": -1.12, "r²SCAN+rVV10": -1.18, "optB88-vdW": -1.03, "RPBE": -0.99}}]}, {"dose": "HCOOH", "sum": "4 HCOOH(g) + 2 C2* → 8 CO(g) + 4 H2(g)", "steps": [{"step": "HCOOH(g) → HCOOH*", "times": "4", "rev-vdW-DF2": [-1.69, 0.0, 5.1, 5.0, 5.0], "r²SCAN+rVV10": [-1.93, 0.0, 5.1, 5.0, 5.0], "optB88-vdW": [-1.72, 0.0, 5.1, 5.0, 5.0], "RPBE": [-0.67, 0.0, 5.1, 5.0, 5.0]}, {"step": "HCOOH* → COOH* + H*", "times": "4", "rev-vdW-DF2": [-0.42, 0.42, 10.2, 10.8, 11.2], "r²SCAN+rVV10": [-0.53, 0.41, 10.3, 10.9, 11.3], "optB88-vdW": [-0.34, 0.49, 9.4, 10.1, 10.7], "RPBE": [-0.51, 0.29, 11.6, 12.0, 12.2], "bonds_at_the_saddle": "C–H 1.40 Å", "log10_prefactor": 14.5}, {"step": "COOH* → CO* + OH*", "times": "4", "rev-vdW-DF2": [-1.19, 0.37, 9.3, 10.0, 10.4], "r²SCAN+rVV10": [-1.26, 0.44, 8.6, 9.4, 9.9], "optB88-vdW": [-1.26, 0.32, 9.9, 10.4, 10.8], "RPBE": [-1.15, 0.38, 9.2, 9.8, 10.3], "bonds_at_the_saddle": "C–O 1.84 Å", "log10_prefactor": 13.2}, {"step": "OH* → H* + O*", "times": "4", "rev-vdW-DF2": [-1.12, 0.65, 8.0, 8.9, 9.6], "r²SCAN+rVV10": [-1.17, 0.69, 7.6, 8.6, 9.3], "optB88-vdW": [-1.12, 0.7, 7.4, 8.5, 9.2], "RPBE": [-1.11, 0.64, 8.1, 9.0, 9.7], "bonds_at_the_saddle": "O–H 1.16 Å", "log10_prefactor": 14.6}, {"step": "C2* + O* → CCO*", "times": "2", "rev-vdW-DF2": [2.17, 2.7, -15.2, -10.2, -6.7], "r²SCAN+rVV10": [2.36, 2.87, -17.0, -11.7, -8.0], "optB88-vdW": [2.22, 2.74, -15.7, -10.6, -7.0], "RPBE": [1.98, 2.7, -15.2, -10.2, -6.7], "bonds_at_the_saddle": "C–O 1.58 Å", "log10_prefactor": 13.5}, {"step": "CCO* → CO* + C*", "times": "2", "rev-vdW-DF2": [-0.3, 0.84, 4.9, 6.4, 7.5], "r²SCAN+rVV10": [-0.37, 0.89, 4.4, 6.1, 7.2], "optB88-vdW": [-0.3, 0.79, 5.4, 6.9, 7.9], "RPBE": [-0.23, 0.64, 7.0, 8.2, 9.1], "bonds_at_the_saddle": "C–C 1.78 Å", "log10_prefactor": 13.9}, {"step": "C* + O* → CO*", "times": "2", "values": "as above"}, {"step": "CO* → CO(g)", "times": "8", "values": "as above"}, {"step": "2 H* → H2*, with no saddle by assumption", "times": "4", "values": "as above"}, {"step": "H2* → H2(g)", "times": "4", "values": "as above"}]}]}, "competing_reactions": {"fastest_steps_of_each_reactant_and_ligand": {"MoCp(CO)2(NO)*": [{"step": "MoCp(CO)2(NO)* → MoCpN(CO)2* + O*, with no saddle by assumption", "values": "as above"}, {"step": "MoCp(CO)2(NO)* → MoCp(CO)(NO)* + CO*", "rev-vdW-DF2": [-0.04, 0.55, 7.5, 8.5, 9.2], "r²SCAN+rVV10": [-0.13, 0.54, 7.6, 8.6, 9.3], "optB88-vdW": [-0.08, 0.53, 7.6, 8.6, 9.3], "RPBE": [-0.17, 0.59, 7.0, 8.1, 8.9], "bonds_at_the_saddle": "Mo–C 2.58 Å", "log10_prefactor": 13.3}, {"step": "MoCp(CO)2(NO)* → MoCp(CO)2* + NO*", "rev-vdW-DF2": [-0.37, 0.52, 7.4, 8.3, 9.0], "r²SCAN+rVV10": [-0.49, 0.51, 7.4, 8.4, 9.0], "optB88-vdW": [-0.37, 0.53, 7.2, 8.2, 8.9], "RPBE": [-0.38, 0.55, 7.0, 8.0, 8.7], "bonds_at_the_saddle": "Mo–O 2.92 Å", "log10_prefactor": 12.8}, {"step": "MoCp(CO)2(NO)* → MoCp(CO)2(NO)(g)", "rev-vdW-DF2": [6.14, 6.14, -44.8, -33.3, -25.3], "r²SCAN+rVV10": [6.77, 6.77, -51.5, -38.9, -30.0], "optB88-vdW": [5.96, 5.96, -42.8, -31.7, -23.9], "RPBE": [3.51, 3.51, -16.7, -10.2, -5.6], "log10_prefactor": 20.7}], "HCOOH*": [{"step": "HCOOH* → HCO* + OH*", "rev-vdW-DF2": [-1.5, 0.25, 11.0, 11.5, 11.7], "r²SCAN+rVV10": [-1.63, 0.28, 10.7, 11.2, 11.5], "optB88-vdW": [-1.49, 0.22, 11.3, 11.7, 12.0], "RPBE": [-1.39, 0.21, 11.4, 11.8, 12.0], "bonds_at_the_saddle": "C–O 1.89 Å", "log10_prefactor": 13.7}, {"step": "HCOOH* → COOH* + H*", "values": "as above"}, {"step": "HCOOH* → CHOH* + O*", "rev-vdW-DF2": [-1.13, 0.38, 9.3, 10.0, 10.5], "r²SCAN+rVV10": [-1.21, 0.4, 9.1, 9.8, 10.3], "optB88-vdW": [-1.1, 0.36, 9.5, 10.1, 10.6], "RPBE": [-1.12, 0.39, 9.2, 9.9, 10.4], "bonds_at_the_saddle": "O–C 1.92 Å", "log10_prefactor": 13.3}, {"step": "HCOOH* → HCOOH(g)", "rev-vdW-DF2": [1.69, 1.69, 0.1, 3.2, 5.3], "r²SCAN+rVV10": [1.93, 1.93, -2.5, 1.0, 3.5], "optB88-vdW": [1.72, 1.72, -0.2, 2.9, 5.0], "RPBE": [0.67, 0.67, 11.0, 12.1, 12.9], "log10_prefactor": 18.0}], "(Cp)*": [{"step": "(Cp)* → CHCHCHCHCH*", "values": "as above"}, {"step": "(Cp)* → cyclo[CCHCHCHCH]* + H*", "rev-vdW-DF2": [-0.31, 0.75, 6.2, 7.3, 8.2], "r²SCAN+rVV10": [-0.41, 0.75, 6.2, 7.4, 8.2], "optB88-vdW": [-0.29, 0.8, 5.7, 6.9, 7.8], "RPBE": [-0.27, 0.78, 5.9, 7.1, 8.0], "bonds_at_the_saddle": "C–H 1.51 Å", "log10_prefactor": 14.0}], "CO*": [{"step": "CO* → C* + O*", "rev-vdW-DF2": [-1.73, 0.83, 3.9, 5.4, 6.4], "r²SCAN+rVV10": [-1.88, 0.9, 3.1, 4.7, 5.8], "optB88-vdW": [-1.71, 0.82, 4.0, 5.4, 6.4], "RPBE": [-1.4, 1.03, 1.8, 3.6, 4.9], "bonds_at_the_saddle": "C–O 1.88 Å", "log10_prefactor": 12.7}, {"step": "CO* → CO(g)", "values": "as above"}], "NO*": [{"step": "NO* → N* + O*", "note": "Its lowest proposed path had no saddle. Any further barrier is the height of a pose on that path over the lowest one.", "rev-vdW-DF2": [-3.16, 0.0, 13.0, 13.1, 13.1], "r²SCAN+rVV10": [-3.37, 0.0, 13.0, 13.1, 13.1], "optB88-vdW": [-3.22, 0.0, 13.0, 13.1, 13.1], "RPBE": [-3.12, 0.0, 13.0, 13.1, 13.1], "log10_prefactor": 13.1}, {"step": "NO* → NO(g)", "rev-vdW-DF2": [3.82, 3.82, -23.5, -16.5, -11.5], "r²SCAN+rVV10": [3.96, 3.96, -24.9, -17.7, -12.6], "optB88-vdW": [3.8, 3.8, -23.2, -16.2, -11.4], "RPBE": [2.97, 2.97, -14.3, -8.9, -5.1], "log10_prefactor": 17.2}]}, "the_precursor_alone": {"about": "One dose and purge of the precursor on the clean face at 400 °C, in rev-vdW-DF2's simulation.", "gases_given_off_less_taken_up_per_nm2": {"MoCp(CO)2(NO)(g)": -2.1, "CO(g)": 1.9, "H2(g)": 0.34, "N2(g)": 0.014, "HCN(g)": 0.0063}, "left_on_each_nm2": {"O*": 2.4, "MoCpN(CO)*": 1.9, "C2*": 0.4, "C*": 0.21, "N*": 0.11}, "one_of_its_routes": "MoCp(CO)2(NO)(g) → MoCpN(CO)* + CO(g) + O*", "steps": [{"step": "MoCp(CO)2(NO)(g) → MoCp(CO)2(NO)*", "values": "as above"}, {"step": "MoCp(CO)2(NO)* → MoCpN(CO)2* + O*, with no saddle by assumption", "values": "as above"}, {"step": "MoCpN(CO)2* → MoCpN(CO)* + CO*", "values": "as above"}, {"step": "CO* → CO(g)", "values": "as above"}]}, "by_thermodynamics": {"about": "Each reactant's most favourable overall reaction by itself or with the film, whatever its rate, among the calculated solids and this network's gases, by rev-vdW-DF2's free energy at 300 °C.", "MoCp(CO)2(NO)": {"reaction": "33/2 Mo(s) + MoCp(CO)2(NO)(g) → 7 Mo2C(s) + Mo2N(s) + 3/2 MoO2(s) + 5/2 H2(g)", "electronic energy, and free energy at 200, 300 and 400 °C with each gas at 1 bar, in eV": {"rev-vdW-DF2": [-10.91, -11.78, -11.79, -11.84], "r²SCAN+rVV10": [-10.81, -11.68, -11.7, -11.74], "optB88-vdW": [-10.86, -11.73, -11.75, -11.79], "RPBE": [-6.62, -7.49, -7.5, -7.54]}, "agreement": "The functionals agree on the sign at 300 °C, where they differ by up to 4.29 eV, or 40% of its mean size."}, "HCOOH": {"reaction": "3 Mo(s) + HCOOH(g) → Mo2C(s) + MoO2(s) + H2(g)", "electronic energy, and free energy at 200, 300 and 400 °C with each gas at 1 bar, in eV": {"rev-vdW-DF2": [-2.92, -2.76, -2.68, -2.61], "r²SCAN+rVV10": [-3.05, -2.89, -2.81, -2.74], "optB88-vdW": [-3.18, -3.03, -2.95, -2.87], "RPBE": [-1.71, -1.56, -1.48, -1.4]}, "agreement": "The functionals agree on the sign at 300 °C, where they differ by up to 1.47 eV, or 59% of its mean size."}}, "decomposition_in_the_gas": {"method": "Single points in Gaussian bases in our DFT code, on PBE0-D3(BJ) structures, for the single steps that a search with the learned potential OrbMol-v2 found likeliest. Saddles have transition-state theory's rates, and bonds that break without one a ceiling, from rejoining at every collision. The rates are for 10 Pa of the vapour in 100 Pa of N2, and are forward ones alone, so less is lost where the products rejoin. Surfaces, chains and routes of several steps aren't counted, and can be far faster. Against 5 measured rates of silanes' and aluminium alkyls' eliminations at high pressure, the rates were off by a mean factor of 18.1 in ωB97M-V, 19.8 in PBE0-D3(BJ) and 86.0 in r²SCAN-D4. As free-energy barriers, in ωB97M-V, 8 differences between them of over 0.2 eV (0.68 on average) were 29% off, and 100% had the right sign. So ωB97M-V missed our pass mark (tenfold, with differences under 50% off and 85% right in sign). No transition metal's rate was checked, nor the slowing at low pressure. These rates aren't in the simulation.", "MoCp(CO)2(NO)": {"fastest_at_400_°C": "MoCp(CO)2(NO) → MoCp(CO)(NO) + CO", "log10 of a ceiling on the calculated channels' forward rate per second at 200, 300 and 400 °C": {"ωB97M-V": [-3.8, 0.0, 2.7], "PBE0-D3(BJ)": [-7.1, -2.7, 0.4], "r²SCAN-D4": [-8.1, -3.5, -0.3], "ωB97M(2)": [-5.1, -1.0, 1.8], "CCSD(T)": [-4.5, -0.5, 2.2]}}, "HCOOH": {"fastest_at_400_°C": "HCOOH → H2O + CO", "log10 of the calculated channels' forward rate per second at 200, 300 and 400 °C": {"ωB97M-V": [-18.4, -13.1, -9.4], "PBE0-D3(BJ)": [-18.0, -12.8, -9.1], "r²SCAN-D4": [-16.7, -11.7, -8.2], "ωB97M(2)": [-18.3, -13.0, -9.3], "CCSD(T)": [-18.4, -13.1, -9.3]}}}}, "simulated_growth": {"about": "Simulated every 25 °C. Growth is the metal's atoms a nm² in the last cycle, and counts from 0.15. It's unlimited, as in chemical vapour deposition, if it's over 30 or if a dose of the precursor by itself still deposits over a quarter as much after 200 to 1,900 s of it, on the shared steps, which lack any traps or routes that this cycle's add. That deposit may then still be changing, by tenfold or more. What one reactant deposits otherwise is named at about that share, and etching is a net loss of the metal. Such rates assume an endless supply of gas. Self-limited growth needn't be saturated, since the cycle may clear the residues that stop a reactant by itself. A window is where growth is self-limited, the metal's share of the deposit is within 9 at.% of the film's, the precursor doesn't go on depositing with its residues, and no foreign solid is named. One is named only if it's favoured at the end of every dose (in unlimited growth, of the precursor's), among the elements and the incomplete set of compounds, nearly all binary, that were calculated. The face also has to hold over one atom a nm² of each of its foreign elements, even if only in whole ligands, so a solid may be favoured within a window too. Of several, the one that gains most for each of its atoms is named, though another may be more stable. Wherever growth passed those tests as self-limited, up to five cycles were also run with the precursor's dose 100 times as long, and likewise with that of any co-reactant with Al or Zn. The precursor's part of a deposit is its metal, and that co-reactant's is all the rest. Unless that part was then under 4.5 atoms a nm², or under 7.5 times the usual growth, whole runs followed with the dose 10 and 100 times as long, and one that swings gives its mean. A rise from one length to the next is steep if each usual dose's length adds over 0.15 atoms a nm², and over a quarter of the usual growth. Growth doesn't count as self-limited where that part passes 45 atoms a nm² (80 for the precursor on a metal, with a co-reactant of Si or B, or with one of Al or Zn where the precursor alone deposits under 0.15) with or after a steep rise, even if it then levels off. Where the hundredfold dose gave under 45, but over 13.5 and over 22.5 times the usual growth, a dose 1,000 times as long was run too, which counts only if its own rise is steep. All those runs start from the clean face, which a longer dose can poison sooner, so a rise can be missed. The amounts are given up to 400 °C, and not for the further runs. All four functionals put every checked deposition from a halide, a carbonyl or RuO4 too far uphill, by about half of its enthalpy's mean size, so a lack of growth, or etching, may be false even where they agree.", "doubt": "The precursor's carbon has no sink in the model's main runs, so any that stays shuts the face, and limits the growth by assumption. A lack of deposition by the precursor alone, or a window's upper end, is therefore no sign that it's stable. In the other limit, if its carbon can also become graphite with no barrier, which may be too easy, the precursor alone first goes on depositing at 575 °C in rev-vdW-DF2. Only bare C atoms and chains become graphite, so any other fragments can jam the face, and delay that by over 100 K. Near or below the simulated amounts of O*, DFT's layers rebuild the face or react, so their saturation is unsure, and a real face may go on reacting.", "rev-vdW-DF2": {"outcomes": {"50 to 475 °C": "no growth of Mo, with solid C favoured", "500 to 650 °C": "self-limited growth"}, "°C": [100, 150, 200, 250, 300, 350, 400], "Mo in a cycle": [0, 0, 0, 0, 0, 0, 0], "Mo from the precursor alone, with no sink for its carbon": [0, 0, 0, 0, 0, 0, 0], "Mo from the precursor alone, if its residues can form solids, and its carbon graphite, with no barrier": [0, 0, 0, 0, 0, 0, 0], "C left in broken ligands by its first dose": [0, 0, 0, 0, 0.03, 0.19, 1.0], "at_400_°C_where_the_cycles_give_no_growth": {"left_on_each_nm2": {"O*": 4.5, "MoCpN(CO)*": 2.2, "C2*": 0.9, "C*": 0.31}, "most_limiting_step": "The face is still slowly filling with O, of which the doses remove less than they bring."}}, "r²SCAN+rVV10": {"outcomes": {"50 to 500 °C": "no growth of Mo, with solid C favoured", "525 to 650 °C": "self-limited growth"}, "°C": [100, 150, 200, 250, 300, 350, 400], "Mo in a cycle": [0, 0, 0, 0, 0, 0, 0], "Mo from the precursor alone, with no sink for its carbon": [0, 0, 0, 0, 0, 0, 0], "Mo from the precursor alone, if its residues can form solids, and its carbon graphite, with no barrier": [0, 0, 0, 0, 0, 0, 0], "C left in broken ligands by its first dose": [0, 0, 0, 0, 0.0051, 0.04, 0.24], "at_400_°C_where_the_cycles_give_no_growth": {"left_on_each_nm2": {"O*": 5.5, "MoCpN(CO)*": 2.4, "C2*": 0.33, "C*": 0.085}, "most_limiting_step": "The face is still slowly filling with N and O, of which the doses remove less than they bring."}}, "optB88-vdW": {"outcomes": {"50 to 500 °C": "no growth of Mo, with solid C favoured", "525 to 650 °C": "self-limited growth"}, "°C": [100, 150, 200, 250, 300, 350, 400], "Mo in a cycle": [0, 0, 0, 0, 0, 0, 0], "Mo from the precursor alone, with no sink for its carbon": [0, 0, 0, 0, 0, 0, 0], "Mo from the precursor alone, if its residues can form solids, and its carbon graphite, with no barrier": [0, 0, 0, 0, 0, 0, 0], "C left in broken ligands by its first dose": [0, 0, 0, 0, 0.039, 0.21, 0.89], "at_400_°C_where_the_cycles_give_no_growth": {"left_on_each_nm2": {"O*": 5.5, "MoCpN(CO)*": 2.2, "C2*": 0.91, "C*": 0.38}, "most_limiting_step": "The face is still slowly filling with N and O, of which the doses remove less than they bring."}}, "RPBE": {"outcomes": {"50 to 425 °C": "no growth of Mo, with solid C favoured", "450 to 650 °C": "self-limited growth"}, "°C": [100, 150, 200, 250, 300, 350, 400], "Mo in a cycle": [0, 0, 0, 0, 0, 0, 0], "Mo from the precursor alone, with no sink for its carbon": [0, 0, 0, 0, 0, 0, 0], "Mo from the precursor alone, if its residues can form solids, and its carbon graphite, with no barrier": [0, 0, 0, 0, 0, 0, 0], "C left in broken ligands by its first dose": [0, 0, 0, 0.0097, 0.096, 0.54, 2.1], "at_400_°C_where_the_cycles_give_no_growth": {"left_on_each_nm2": {"O*": 6.6, "C2*": 6.1, "C*": 0.53, "MoCpN(CO)*": 0.28}, "most_limiting_step": "The face is still slowly filling with C, of which the doses remove less than they bring."}}, "rev-vdW-DF2, if every adsorbate crowds every other": {"50 to 475 °C": "no growth of Mo, with solid C favoured", "500 to 650 °C": "no growth of Mo, with solid MoO2 favoured"}}, "one_simulated_cycle": {"about": "Cycle 98 of rev-vdW-DF2's simulation at 500 °C, on each nm². Only the largest amounts are given.", "doses": [{"dose": "MoCp(CO)2(NO)", "gases_given_off_less_taken_up": {"H2(g)": 6.8, "CO(g)": 6.1, "MoCp(CO)2(NO)(g)": -2.9, "CO2(g)": 1.8, "N2(g)": 1.0, "HCN(g)": 0.83, "CpH(g)": 0.0065}, "left_after_its_purge": {"O*": 13, "C2*": 5.0, "C*": 1.6, "N*": 1.2}}, {"dose": "HCOOH", "gases_given_off_less_taken_up": {"HCOOH(g)": -14000000, "H2(g)": 14000000, "CO2(g)": 14000000, "CO(g)": 31, "H2O(g)": 7.1}, "left_after_its_purge": {"O*": 14, "N*": 1.2}}]}, "simulated_window_up_to_400_°C": {"rev-vdW-DF2": "none", "r²SCAN+rVV10": "none", "optB88-vdW": "none", "RPBE": "none", "agreement": "No functional has one.", "rev-vdW-DF2, if every adsorbate crowds every other": "none", "solids_within_a_cycle": "At 500 °C rev-vdW-DF2 favours solid C after MoCp(CO)2(NO), by 1.13 eV an atom; and MoO2 after HCOOH, by 0.63 eV an atom. The model keeps such atoms on top, for another dose to remove, so a real film may be less pure, or that solid."}}